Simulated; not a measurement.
{"material": "amorphous Sn₅₇Zn₂₀Ga₁₄Al₉ oxide", "nominal_atomic_percent": {"Al": 3.35, "Ga": 5.21, "O": 62.76, "Sn": 21.23, "Zn": 7.45}, "how_its_cells_were_made": "The learned potential PET-MAD-S 1.6 cooled 6 melts of about 99 atoms (starting temperature 3200 to 3600 K) at 71 to 80 K/ps, with its pressure corrected to DFT's, to 45% of their starting temperature, and then to 300 K in a few ps. VASP, in r²SCAN+rVV10 without spin, then relaxed each glass's atoms and volume at 0 K. Springs kept the hot anions from pairing. So fast a quench leaves more disorder than a real glass has, and the composition may really crystallise or unmix.", "cell": "Number 6 of 6. One cell's values scatter about the glass's.", "atoms_in_the_cell": {"Al": 3, "Ga": 5, "O": 62, "Sn": 21, "Zn": 8}, "structure": {"method": "A learned potential's quench, last relaxed in r²SCAN+rVV10 by our DFT code.", "cubic_cell_side_angstrom": 10.777, "positions_angstrom": {"Al": [[2.0, 8.9, 3.47], [4.59, 9.45, 5.5], [5.49, 3.46, 7.72]], "Ga": [[6.78, 7.27, 4.42], [8.77, 5.93, 6.14], [2.18, 5.54, 6.41], [6.12, 0.57, 7.63], [9.7, 2.89, 7.23]], "O": [[7.48, 10.11, 8.27], [5.19, 0.17, 9.39], [10.51, 2.44, 5.65], [3.32, 8.57, 4.68], [9.73, 4.28, 3.4], [9.64, 0.25, 3.57], [5.67, 8.89, 0.76], [8.56, 8.87, 10.09], [3.97, 6.12, 6.05], [9.1, 8.98, 2.02], [8.8, 4.53, 7.36], [6.71, 2.23, 8.15], [9.75, 9.41, 6.37], [5.08, 10.4, 4.11], [2.55, 8.6, 7.46], [5.54, 3.33, 5.97], [5.43, 2.5, 3.46], [10.44, 0.16, 0.35], [0.8, 2.29, 2.66], [6.93, 4.43, 2.25], [4.28, 4.77, 3.53], [7.22, 6.61, 10.62], [1.6, 0.71, 7.36], [9.39, 6.14, 1.84], [7.97, 2.38, 4.59], [6.99, 0.06, 2.46], [2.52, 3.76, 6.06], [5.48, 7.39, 3.22], [5.89, 8.2, 5.94], [2.85, 10.51, 10.05], [3.25, 2.84, 1.77], [0.46, 7.96, 3.15], [8.86, 2.24, 1.93], [5.38, 7.97, 8.77], [7.99, 8.65, 4.58], [9.67, 1.45, 8.39], [1.05, 6.14, 7.65], [7.26, 5.67, 5.08], [6.0, 5.1, 8.26], [7.94, 4.0, 10.29], [7.99, 7.1, 7.4], [1.93, 2.07, 10.44], [7.02, 0.14, 5.97], [2.91, 7.59, 2.44], [1.8, 6.04, 4.63], [2.06, 5.0, 10.35], [2.0, 10.16, 2.14], [10.49, 3.93, 0.21], [4.4, 5.62, 0.85], [1.03, 9.72, 4.87], [9.92, 6.76, 5.04], [0.31, 9.67, 8.95], [2.95, 1.53, 4.63], [3.36, 7.81, 10.34], [1.43, 5.27, 2.08], [0.71, 7.85, 0.38], [7.9, 0.6, 10.61], [5.41, 2.53, 0.26], [0.48, 3.45, 8.11], [4.59, 10.35, 7.03], [9.66, 6.25, 9.65], [4.03, 2.78, 8.42]], "Sn": [[9.36, 7.59, 0.53], [0.96, 9.66, 6.96], [2.38, 6.57, 0.8], [3.97, 3.22, 4.8], [9.86, 2.29, 3.78], [7.83, 5.57, 9.0], [6.59, 0.97, 4.17], [7.75, 9.03, 6.61], [1.43, 3.45, 1.11], [3.88, 1.69, 10.03], [3.86, 9.33, 8.73], [0.11, 5.96, 3.47], [8.82, 0.2, 1.66], [9.31, 10.54, 9.31], [5.05, 3.84, 1.79], [5.31, 7.15, 10.69], [1.28, 9.78, 0.23], [8.78, 4.21, 1.37], [3.71, 6.64, 4.06], [9.93, 9.09, 4.19], [0.44, 5.07, 9.2]], "Zn": [[5.6, 9.34, 2.57], [2.38, 1.16, 2.86], [6.94, 3.98, 4.25], [7.13, 2.29, 10.07], [0.91, 1.7, 8.86], [1.63, 2.03, 6.01], [5.35, 6.68, 7.24], [6.68, 9.83, 10.25]]}}, "density": {"method": "The volume that VASP's r²SCAN+rVV10 gave after the learned potential's quench.", "known_error": "It was 4% from the measured density (root mean square) in 45 oxide glasses and dense films.", "g_per_cm3": 5.89}, "thermal_conductivity": {"method": "Calculated by the harmonic theory of Allen and Feldman, in r²SCAN+rVV10 without spin, by our plane-wave PAW DFT code. That relaxed the cell's atoms again at its volume, to 0.003 eV/Å, and found its force constants by perturbation theory, at 500 eV and Γ. They were interpolated to 4×4×4 wavevectors, with the long-ranged forces of the Born charges. A mode's diffusivity sums its couplings to the others by the heat flux, and we gave that sum's delta function a Gaussian's standard deviation of 1.1 meV, which is four spacings of the lower half of the modes. The modes have Bose–Einstein statistics, and the structure is frozen at every temperature. Anharmonicity, the long free paths of sound waves, any electrons' heat and a film's interfaces are left out.", "known_error": "It usually reads low, and it failed its check on films. For about 55 bulk oxide glasses at room temperature, it gave a median 0.8 of the measured value, and 0.65 to 1.1 for eight in ten. About a quarter of those were measured as diffusivities, which we multiplied by our own heat capacities. For 19 oxide and nitride films the median was 0.8 too, but that range was 0.5 to 1.6, and it predicted the changes between one laboratory's films no better than assuming none. In–Zn and In–Ga–Zn oxides read 0.45 to 0.75, and no oxide of Hf or Zr could be checked. Other temperatures are nearly unchecked, and the cold values can be much lower still, as Si₃N₄'s was at 100 K.", "at_300_k_w_per_m_k": 0.745, "along_x_y_and_z_at_300_k_w_per_m_k": [0.745, 0.717, 0.774], "by_temperature_w_per_m_k": {"100 K": 0.41, "150 K": 0.543, "200 K": 0.635, "250 K": 0.699, "300 K": 0.745, "400 K": 0.803, "500 K": 0.834, "600 K": 0.853}}, "dielectric_response": {"method": "Perturbation theory in r²SCAN+rVV10 by our DFT code, on a shifted 2×2×2 mesh, with the ions' part from the harmonic modes at Γ. One soft mode can dominate that part in a cell.", "known_error": "These weren't themselves checked against measurements. In 356 oxide cells both constants were a median 2% above those of a method in VASP, whose static constant erred by about 25% against measured oxides. That one was 1.6 to 1.8 times too high for five of nine films with much La or Zr, and only 0.4 to 0.6 of the four highest measured constants, those of Nb₂O₅, SrTa₂O₆, LaLuO₃ and a bismuth borate.", "electronic_dielectric_constant": 3.96, "static_dielectric_constant": 11.7, "mean_born_charges_e": {"Al": 2.91, "Ga": 2.88, "O": -2.02, "Sn": 4.03, "Zn": 2.17}}, "run_times": ["r²SCAN+rVV10 relaxation, perturbation theory with a field and Allen–Feldman sums in our DFT code (99 atoms): 637 s on 16 vCPUs (AMD EPYC)."]}